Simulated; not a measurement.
{"formula": "CePdHg", "space_group": "P-62m", "property": "a calculation that gave no result", "of": {"calculation": "magnetocrystalline anisotropy", "settings": {"functional": "r2SCAN", "self-consistent": false}}, "method": {"name": "magnetocrystalline anisotropy, for the crystal as relaxed in r²SCAN", "program": "dft"}, "notes": ["The remaining notes are on the crystal's structure and ground state.", "r²SCAN leaves the 4f electron of trivalent Ce at the Fermi level, which can make an insulator a metal. A partly filled 4f shell has several states in r²SCAN, and a calculation can end in one that is up to 0.1 eV per atom above the lowest.", "r²SCAN can give a metal moments that are too large, or that the real one lacks, and can choose the wrong order."], "caution": "The crystal's structure or ground state is in some doubt; see the notes after the results.", "structure": {"cell": {"a": 7.768, "c": 3.973}, "sites": [["Ce", "3f", 0.3995, 0, 0], ["Pd", "1a", 0, 0, 0], ["Pd", "2d", "1/3", "2/3", 0.5], ["Hg", "3g", 0.7386, 0, 0.5]], "relaxed_in": "r²SCAN", "starting_structure": "a calculated one from the Materials Project"}, "ground_state": {"method": "r²SCAN", "program": "dft", "energy_above_hull_meV_per_atom": 0, "magnetic_order": "antiferromagnetic", "kind_of_order_is_decided_in_this_method": false}, "notes_on_the_results": {"notes": ["The anisotropy is not settled, since the spins' response to spin–orbit coupling could not be solved.", "The remaining notes are on the crystal's structure and ground state.", "The magnetic order is undecided, since the states that were compared may fill their orbitals differently."]}, "run_times": {"this_calculation": ["r²SCAN single point with force-theorem magnetic anisotropy, stopped by an error (18 atoms, 5×5×5 k-mesh, spin-polarised): 2.6 min on 16 vCPUs (AMD EPYC)."]}}